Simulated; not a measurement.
{"series": "Ca on Sr's site in different crystals", "what_changes": "the host, in order of its band gap", "about": "These values are gathered from the members' own records, and the series may have further members that aren't given here. A pair of members is compared in the methods that have both. The methods disagree on it if two put it in opposite orders, each by more than any stated margin, and it's otherwise too close to tell if one is within that margin. Signs are counted likewise. A percentage is null where the mean size is within the margin. Agreement between methods doesn't show that they're right.", "quantities": [{"quantity": "formation energy from the elements at 0 K, with the Fermi level in mid-gap, in eV", "methods_and_checks": ["The guest comes from its element at 0 K, and any atom that it replaces returns to its own, so no compound limits their chemical potentials. The Fermi level is in the middle of HSE06's gap, and each method has its own lowest charge there. The elements have r²SCAN's structures and magnetic orders in each method, but for weak moments and moves worth under 0.05 eV, and any change that r²SCAN found in a larger supercell is added in each. Unless it's noted otherwise, the r²SCAN and rev-vdW-DF2 values are VASP's, shifted by our DFT code's difference from it on single points in r²SCAN. The HSE06 value comes from the same code and supercells as its levels, with no dispersion forces. The rev-vdW-DF2 value comes from single points in VASP on r²SCAN's structures and spins, at each charge within 0.5 eV of the lowest in r²SCAN. HSE06's and rev-vdW-DF2's formation energies haven't been checked against measurements."], "members": [{"member": "SrTiO3 (Pm-3m)", "note": "The host is probably unstable at 0 K.", "r²SCAN": 0.26, "HSE06": 0.2, "rev-vdW-DF2": 0.24}, {"member": "SrBi2Ta2O9 (Cmc2_1)", "r²SCAN": 0.11, "HSE06": 0.09, "rev-vdW-DF2": 0.1}], "agreement": {"margin": 0.1, "all methods": {"on_each_member's_sign": {"agree": 1, "disagree": 0, "too_close_to_tell": 1}, "on_each_pair's_order": {"agree": 1, "disagree": 0}}, "HSE06 against r²SCAN": {"on_each_member's_sign": {"agree": 1, "disagree": 0, "too_close_to_tell": 1}, "on_each_pair's_order": {"agree": 1, "disagree": 0}, "mean_difference": -0.04, "mean_absolute_difference_as_percent_of_the_mean_size": 21.6, "mean_absolute_difference_in_changes_between_members_as_percent_of_their_mean_size": 26.7}, "rev-vdW-DF2 against r²SCAN": {"on_each_member's_sign": {"agree": 1, "disagree": 0, "too_close_to_tell": 1}, "on_each_pair's_order": {"agree": 1, "disagree": 0}, "mean_difference": -0.015, "mean_absolute_difference_as_percent_of_the_mean_size": 8.1, "mean_absolute_difference_in_changes_between_members_as_percent_of_their_mean_size": 6.7}}}]}